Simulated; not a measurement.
{"formula": "SrAt3", "space_group": "P2_1/m", "property": "optical response and colour of a metal", "method": {"name": "r²SCAN+rVV10", "program": "dft", "known_error": "In our tests on 21 metals, its reflectance near 633 nm missed the measured one by 4 percentage points in the median, but by 19 to 28 in copper, TiN and AuAl₂, and in an earlier test by 38 in VN."}, "notes": ["The spectrum is that of independent particles, without local fields or spin–orbit coupling. The free electrons' damping isn't calculated, but taken as 0.1 eV. The transitions between bands are smeared by 0.1 eV, and their lifetimes, which would smooth peaks and dips, are left out.", "The lowest plasmon is taken as the first energy at which ε₁ rises through zero with an ε₂ under 2, or under 5 if that zero is sharp. The strongest peak of energy loss can lie far higher.", "The remaining notes are on the crystal's structure and ground state.", "Nearly all the compounds of At from which the hull is built are copies of like elements' compounds, so a missing competing phase is likelier than usual.", "Spin–orbit coupling, left out unless a result names it, is strong in At. In our r²SCAN tests it raised four astatides' formation energies by 0.2 eV per At atom, lowered KAtF₄'s by as much, and narrowed the astatides' gaps by up to 0.9 eV."], "caution": "Some of these results are doubtful; see the notes after them.", "values": {"unscreened_plasma_energy_of_free_electrons_eV": 3.76, "least_unscreened_plasma_energy_over_polarisations_eV": 0.09, "polarisation_of_plasmon_and_onset": "in the direction in which the crystal conducts best", "lowest_plasmon_eV": 3.03, "interband_onset_eV": 4.39, "width_of_clear_window_above_plasmon_eV": 1.36, "reflectance_percent": {"450 nm": 34, "550 nm": 39, "633 nm": 39, "650 nm": 40}, "permittivity_at_633_nm": {"ε1": 1.0, "ε2": 0.48}, "interband_ε2": {"0.5 eV": 0.0, "0.75 eV": 0.0, "1 eV": 0.0, "1.25 eV": 0.06, "1.5 eV": 0.27, "2 eV": 0.29, "3 eV": 0.12, "5 eV": 3.6}, "colour_CIELAB": {"L*": 68, "a*": -2, "b*": 7, "C*": 7}, "sunlight_absorbed_by_an_opaque_piece_percent": 62, "daylight_through_a_10_nm_film_percent": 79, "width_of_hyperbolic_range_eV": 2.63, "absorption_of_a_small_sphere_in_water_um2_per_um3": {"400 to 700 nm": 26, "700 to 1350 nm": 0.83}, "mean_interband_ε2_from_800_to_2500_nm": 0.06}, "structure": {"cell": {"a": 6.683, "b": 4.718, "c": 11.078, "beta": 98.68}, "sites": [["Sr", "2e", 0.2077, 0.25, 0.3299], ["At", "2e", 0.0879, 0.25, 0.8479], ["At", "2e", 0.586, 0.25, 0.8485], ["At", "2e", 0.7365, 0.25, 0.4459]], "relaxed_in": "r²SCAN+rVV10", "starting_structure": "a guess, made by putting other elements into another crystal's structure, with its cell estimated from like compounds, by learned potentials and a fit to DFT's volumes"}, "ground_state": {"method": "r²SCAN+rVV10", "program": "dft", "energy_above_hull_meV_per_atom": 0, "magnetic_order": "none"}, "notes_on_the_results": {"notes": ["A reflectance is a flat surface's at normal incidence, and the colour is that of its mirror reflection in daylight. They and ε are means over polarisations. The film is free-standing, and the sunlight is AM1.5G. The sphere is far smaller than the wavelength, and a value for a range is a mean over photon energy.", "The crystal is so anisotropic that the film is calculated from the whole tensor of ε, and not from its mean. The film's value is the daylight that passes through flat grains which are much wider than the wavelength, averaged over all their orientations, for unpolarised light that falls face on. A single crystal 10 nm thick would pass 56 to 94%, depending on its orientation. A film whose grains are far smaller than its thickness would pass 73%, by Bruggeman's effective medium. We haven't tested either model of the grains against a measured film, and grains of a size between them can give a value outside both.", "The free electrons' plasma energy is 3.76 eV (6.5 along a, 0.2 along b and 0.1 perpendicular to the ab plane). The plasmon is given for light polarised in the direction in which the crystal conducts best. With the transitions between bands, the lowest plasmon lies at 3.03 eV, where that polarisation's ε₁ rises through zero and ε₂, with the free electrons' part, is 0.35.", "Up to 8 eV, the mean ε₂ of the transitions between bands has local peaks of 0.33 at 1.7 eV and 9.4 at 5.4 eV. For light polarised in the direction in which the crystal conducts best, the ε₂ of the transitions between bands first reaches 1 at 4.39 eV. It stays under 1 from the plasmon up to 4.39 eV, which is a clear window of 1.36 eV.", "At 633 nm, by axis, ε is −6.9 + 1.1i along a, 4.9 + 0.19i perpendicular to the ab plane and 4.9 + 0.12i along b. Depending on the polarisation, the reflectance runs from 14 to 90%, a contrast of 75 points by the unrounded values.", "Between 0.5 and 5 eV, a small sphere of it in water absorbs with its most prominent peak at 2.35 eV, where its cross-section for each volume is 122 μm² per μm³ and ε is −3.5 + 0.69i for the polarisation that absorbs most. The sphere's plasmon needs ε₁ near −3.5 and a small ε₂.", "From 0.3 eV, the lowest energy that is looked at, to 2.93 eV the crystal is hyperbolic: ε₁ is negative for one polarisation and positive for another, and in both larger in size than ε₂. The loss matters least at 1.20 eV, where ε is −25 + 2.5i along a and 4.8 + 0.01i along b. Its upper end is set by the negative ε₁, and just beyond it ε is −0.38 + 0.38i along a.", "Local fields would change ε most for light polarised perpendicular to its layers. Its free electrons move almost only along one direction. Such a metal often opens a gap by a Peierls distortion, which needs a larger cell or less symmetry than the relaxation allows.", "The remaining notes are on the crystal's structure and ground state.", "Spin–orbit coupling takes the ground state's density of states at the Fermi level from 0.11 to 0.13 per eV per atom."]}, "run_times": {"this_property": ["r²SCAN+rVV10 single point with independent-particle optics (8 atoms, 180 k-points, 100 empty bands, k·p interpolation between the k-points): 86 min on 16 vCPUs (Intel Xeon)."]}}